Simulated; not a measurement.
{"formula": "Bi3PSe3", "space_group": "P2_1/m", "property": "refractive index and optical absorption", "method": {"name": "r²SCAN+rVV10 by independent particles, moved to HSE06's gap, without excitons, local fields, phonons or spin–orbit coupling", "program": "dft", "known_error": "In our test on PbTe, whose gap spin–orbit coupling nearly closes, this method falsely made it a solar cell of 28% efficiency."}, "notes": ["Local fields would lower the index and the absorption most for light polarised perpendicular to its layers. In our tests on four layered semiconductors, that index less the one within the layers was 0.2 to 0.6 too high, so a large birefringence may be half the real one, and a small one many times too small or of the wrong sign. If p, d or f levels of Bi form a band edge, spin–orbit coupling mixes them, which can shrink the spread between polarisations.", "The onsets share the error of HSE06's gap. In our tests on 56 compounds of Tl, Pb or Bi, HSE06 without spin–orbit coupling missed the measured gap by 0.5 eV on average, and was usually too wide.", "Coordinates of k are in the reciprocal axes of the conventional cell.", "The remaining notes are on the crystal's structure and ground state.", "The ground state's two gaps alone don't show whether spin–orbit coupling has inverted the bands.", "Without spin–orbit coupling, the gap in r²SCAN+rVV10 of a compound of Pb, Bi or Po can be far wider than the real one, as it is in PbTe and Bi₂Te₃.", "With spin–orbit coupling a gap in r²SCAN+rVV10 is usually too narrow, unless the bands are inverted, so it needn't be nearer the real one than the gap without."], "caution": "Some of these results are doubtful; see the notes after them.", "structure": {"cell": {"a": 8.315, "b": 4.148, "c": 11.948, "beta": 98.57}, "sites": [["Bi", "2e", 0.083, 0.25, 0.356], ["Bi", "2e", 0.232, 0.25, 0.8878], ["Bi", "2e", 0.5999, 0.25, 0.3575], ["P", "2e", 0.18, 0.25, 0.6546], ["Se", "2e", 0.03, 0.25, 0.1307], ["Se", "2e", 0.5267, 0.25, 0.1263], ["Se", "2e", 0.6774, 0.25, 0.6215]], "relaxed_in": "r²SCAN+rVV10", "starting_structure": "a calculated one from the Alexandria database"}, "values": {"refractive_index_at_long_wavelengths": 4.7, "electronic_permittivity": 22.1, "refractive_index_at_589_nm": 5.3, "refractive_index_at_589_nm_by_polarisation": {"along b": 5.34, "at 9° from a": 5.66, "nearly perpendicular to the ab plane": 5.04}, "birefringence_at_long_wavelengths": 1.348, "birefringence_at_589_nm": 0.624, "abbe_number": null, "onset_of_direct_absorption_at_1_per_μm_eV": 0.92, "onset_above_band_gap_eV": 0.07, "onset_of_direct_absorption_at_10_per_μm_eV": 1.2, "direct_absorption_at_589_nm_per_μm": 73, "efficiency_of_an_ideal_solar_cell_0.5_μm_thick_by_direct_absorption_percent": 26.7}, "ground_state": {"method": "r²SCAN+rVV10", "program": "dft", "energy_above_hull_meV_per_atom": 69, "magnetic_order": "none"}, "notes_on_the_results": {"notes": ["Spin–orbit coupling takes much of HSE06's gap, so this spectrum, which lacks it, may be far from the real one.", "Every transition is moved up by 0.14 eV, which makes the least direct gap 0.86 eV, as in HSE06. That is also its band gap, to within 0.02 eV.", "The transition across r²SCAN+rVV10's least direct gap, at a point near k = (0.08, 0, −0.16), is allowed: its Kane energy 2|p|²/m is 1.62 eV, as a mean over polarisations.", "Some polarisation reaches 1 per μm at 0.88 eV, and at 1.14 eV all of them do, a spread of 0.26 eV. The first polarisation lies along a and the last perpendicular to the ab plane, 90° apart.", "Up to 8 eV, the mean ε₂, smoothed by 0.1 eV, has a peak of 34 at 2.1 eV.", "Light of 589 nm lies above the direct gap, so the index there is the real part of a complex one, which we haven't tested and which can change fast with the wavelength. The mean index doesn't rise from 656 nm to 486, where it is 5.78 and 3.59, so it has no Abbe number.", "Sunlight (AM1.5G) offers 52.3 mA/cm² above the band gap of 0.85 eV, of which a film 500 nm thick on a mirror, with no reflection at its front, absorbs 51.3. With only the radiative loss of a perfect absorber with that gap, a film's efficiency would be 26.7%.", "Spin–orbit coupling, which is left out, narrows the least direct gap by 0.65 eV, and may move the onsets by as much. A solar cell's efficiency could be far from this one.", "Spin–orbit coupling may invert these bands, which would make this spectrum's edge false.", "The remaining notes are on the crystal's structure and ground state.", "The crystal's relaxation moved far from the starting structure."]}, "run_times": {"this_property": ["HSE06 single point with band energies (14 atoms, 48 k-points, bands at 10 k-points): 37 s on 32 vCPUs (AMD EPYC).", "r²SCAN+rVV10 single point with independent-particle optics (14 atoms, 84 k-points, 42-point k-mesh for the optics, 170 bands, k·p interpolation between the k-points): 42 s on 16 vCPUs (AMD EPYC).", "r²SCAN+rVV10 single point with independent-particle optics (14 atoms, 84 k-points, 1 k-point for the optics, 23 empty bands): 21 s on 16 vCPUs (AMD EPYC).", "Together these used 37 vCPU-minutes."]}}